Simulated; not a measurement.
{"formula": "Fe3O4", "space_group": "Imma", "property": "magnetocrystalline anisotropy and orbital moments", "method": {"name": "r²SCAN with spin–orbit coupling, by second variation with a local stand-in for r²SCAN's exchange–correlation kernel in the spins' response", "program": "dft", "known_error": "On insulators with first-row d³ or high-spin d⁵ ions in our tests, it missed the measured anisotropy by up to 0.35 meV per magnetic atom."}, "notes": ["The finest k-mesh has 1,960 points, with 91 empty bands and a smearing of 0.1 eV.", "The remaining notes are on the crystal's structure and ground state.", "In our tests on oxides, the gap in r²SCAN with a U missed measured ones by 0.5 eV on average, and was about as often too wide as too narrow.", "r²SCAN+U can choose the wrong magnetic order, or give one to a crystal that really has none.", "With a U, an order of the d orbitals can distort a crystal far more than it really does."], "caution": "Some of these results are doubtful; see the notes after them.", "values": {"anisotropy_constant_MJ_per_m3": null}, "structure": {"cell": {"a": 5.914, "b": 5.979, "c": 8.506}, "sites": [["Fe", "4a", 0, 0, 0], ["Fe", "4c", 0.25, 0.25, 0.25], ["Fe", "4e", 0, 0.25, 0.6309], ["O", "8h", 0, 0.0041, 0.2382], ["O", "8i", 0.2358, 0.25, 0.9982]], "relaxed_in": "r²SCAN+U (U = 2.5 eV on Fe)", "starting_structure": "a measured one from the Crystallography Open Database"}, "ground_state": {"method": "r²SCAN+U", "program": "dft", "energy_above_hull_meV_per_atom": 0, "magnetic_order": "ferrimagnetic"}, "notes_on_the_results": {"notes": ["None of the figures below is given as a value, since r²SCAN loses the gap that the crystal has in its ground state.", "Spin–orbit coupling is added to the collinear state by second variation. In r²SCAN the spin moments within atomic spheres are Fe3 −3.57, Fe1 3.65, Fe2 3.61, O1 0.05, O2 0.07 μB. This calculation leaves out the U, so its moments and gap differ from the ground state's. The net spin moment gives μ₀M = 0.62 T.", "The easiest direction comes out as b. Spins along c cost 0.0130 meV per magnetic atom more, and along a, the hardest, 0.0285. The barrier between the first two is K = 0.083 MJ/m³, to within about 0.013 from the k-points and their smearing.", "Orbital moments within atomic spheres, in second variation, with the spins along b and then along c, and positive where parallel to the atom's spin: Fe3 0.014 and 0.015; Fe1 0.030 and 0.031; Fe2 0.044 and 0.042 μB.", "In the calculated order, spins are parallel out to 2.99 Å, and opposed in all of the Fe1–Fe3 pairs at 3.48 Å and in all of the Fe2–Fe3 pairs at 3.49 Å. An element's sites are numbered as they come in the structure. The real crystal's pattern can be another.", "The remaining notes are on the crystal's structure and ground state.", "The crystal's relaxation began in space group Fd-3m with 14 atoms in the primitive cell, and didn't keep that symmetry."]}, "run_times": {"this_property": ["r²SCAN single point with force-theorem magnetic anisotropy (14 atoms, 5×5×5 k-mesh, spin-polarised): 3.4 min on 4 vCPUs (AMD EPYC).", "r²SCAN single point with force-theorem magnetic anisotropy, 2 runs (14 atoms, 245 k-points, spin-polarised): 24 s and 1.9 min (1,960-point k-mesh for the non-self-consistent bands) on 16 vCPUs (AMD EPYC).", "pymatgen, Ewald sums of magnetic dipoles: 1 s on 4 vCPUs (AMD EPYC).", "Together these used 50 vCPU-minutes."]}}